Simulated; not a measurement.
{"fragment": "SiHF2", "formula": "SiHF2", "face": "hexagonal MoSi₂(10-11)", "about": "Part of a network of reactions for the thermal atomic layer deposition of MoSi2 on itself. The slab was cut from the crystal at rev-vdW-DF2's lattice (a = 4.612, c = 6.600 Å), and is 6.8 Å thick, with its lowest 45% of atoms held and Si outermost. In rev-vdW-DF2 it had the lowest surface energy, by only 0.7%, of 24 endings of 6 low-index faces that aren't polar, each in its smallest cell, at chemical potentials midway between those of the film's equilibria with its two neighbouring solids. In rev-vdW-DF2's tests of this slab with Cl, CO and an adatom, a finer k-mesh than the energies' moved an energy of adsorption by up to 0.02 eV (1.5%), a wider cell (where the site was the same) by 0.02 eV (1.3%), and more held layers by 0.03 eV (2.0%), where the percentages are of those energies' mean size. The solid MoSi2 of a cycle's reactions is the usual form, against which this one's static energy is +0.028 eV an atom in rev-vdW-DF2. The film is taken to be this form of the crystal, though it may grow in another, or be amorphous.", "method": "Plane-wave PAW DFT. rev-vdW-DF2 made the structures and vibrations, from starts that learned potentials proposed, and r²SCAN+rVV10, optB88-vdW and RPBE are single points on those structures. optB88-vdW is close kin to rev-vdW-DF2, so their agreement shows little, and RPBE has no dispersion, so it binds large fragments too weakly. A star marks what is adsorbed. Each fragment is alone in its cell on a clean face, where a film that grows is crowded and rough. Energies are electronic, with no zero-point energy unless they say so. The slab is Mo18Si42, with its lowest 27 atoms held, in a cell of 1.07 nm² by 22.5 Å, with a dipole correction. Its k-mesh is 2×2 shifted for structures and 3×3 for energies, which are extrapolated from a Gaussian smearing of 0.2 eV. Each energy had a search for lower electronic states. rev-vdW-DF2's also tested for a magnet, and the other methods have spin only where it found one. Free molecules and solids were relaxed in rev-vdW-DF2 too, in cells and meshes of their own, and each method has one cutoff for them and the slab. Atoms count as bonded within 1.22 times the sum of their covalent radii plus 0.1 Å, and hollows of different stacking aren't told apart. Wavenumbers are with the slab held still, so by the reduced mass the stretch of a bond to one of its atoms is too low, by up to about half where that atom is much the lighter.", "search": "The learned potential PET-MAD relaxed 112 starts, which were made by docking it at random sites. It then tried 64 changes to the lowest. Another learned potential relaxed 144 more starts. DFT relaxed 5 of the proposed structures.", "known_errors": ["Against 9 binding energies of H, O and small molecules on Ru, Rh and Ir, derived from measurements, the mean absolute error was 0.33 eV (29% of the mean size) in rev-vdW-DF2, 0.49 (43%) in r²SCAN+rVV10, 0.33 (29%) in optB88-vdW and 0.29 (25%) in RPBE. In rev-vdW-DF2, all of them were too strong. RPBE's error is mostly that of NH₃ and two alkanes, which it binds too weakly or not at all. In rev-vdW-DF2, 7 differences between them of over 0.2 eV (0.61 on average) were 25% off, and 100% had the right sign. So rev-vdW-DF2 missed our pass mark (0.2 eV and 25%, with differences under 50% off and 85% right in sign). Trends between faces are barely tested. No measured case had a halogen, a precursor or a large ligand, or was on Mo or a compound.", "A random 75 early fragments were searched again, about three times as hard and from another seed. In rev-vdW-DF2 that found a state over 0.1 eV lower (3% of a mean formation energy) in 6 of them, by at most 0.8 eV. The larger ones among them had had about 50 to 65 starts on PET-MAD, where later ones have 112."], "first_starts_that_became_something_else_on_PET-MAD": {"SiF2* + H*": 15, "SiHF* + F*": 11}, "formation_energy_eV": {"reaction": "2 HF(g) + SiH4(g) → SiHF2* + 2.5 H2(g)", "rev-vdW-DF2": -3.05, "r²SCAN+rVV10": -3.31, "optB88-vdW": -3.06, "RPBE": -2.09, "range": "1.22 eV, 42% of their mean size (0.26 eV without RPBE)", "signs": "agree"}, "in_rev-vdW-DF2": {"bonded": "Si to 2 Mo and 1 Si; H to 1 Mo", "bonds_to_the_slab_Å": {"Si2–Mo(s)": [2.52, 2.69], "Si2–Si(s)": [2.71], "H3–Mo(s)": [1.88]}, "own_bonds_Å": {"F1–Si2": 1.64, "Si2–H3": 1.68, "Si2–F4": 1.63}, "bader_charge_e": -0.42, "bader_charges_e": {"F1": -0.87, "Si2": 1.89, "H3": -0.58, "F4": -0.86}, "work_function_eV": {"clean": 5.07, "with_it": 5.24}, "d_band_centre_of_the_bonded_atoms_when_clean_eV": -0.19, "largest_move_of_a_slab_atom_Å": 0.97, "wavenumbers_cm-1": "89 101 122 179 195 289 367 556 748 792 1225 1427", "poses_and_their_eV_above_it_on_the_structures_mesh": [["Si to 2 Mo and 1 Si; H to 1 Mo", 0.0], ["Si to 1 Mo", 0.01], ["Si to 1 Mo and 1 Si", 0.02], ["Si to 1 Si", 0.12]], "structure_Å": "F1 0.00 0.00 1.60; Si2 1.00 0.90 0.67; H3 -0.07 2.19 0.53; F4 1.94 1.46 1.88; Mo(s) 1.80 -0.02 -1.53; Mo(s) 0.47 2.81 -1.16; Si(s) 2.94 2.27 -0.65"}, "doubts": ["Some of these results are doubtful; see the notes after them."], "notes_on_the_results": {"doubts": ["It moves an atom of the slab by 0.97 Å, so it doesn't simply lie on the face as that was cut.", "It has a pose 0.25 eV lower in rev-vdW-DF2 that counts as broken, though its Si–H distance is only 2.18 Å, so its energy depends on where a bond is taken to end.", "In DFT 1 of its 5 starts didn't stay whole, and the lowest of those became SiF2* + H*, so this minimum may be a high and short-lived one, whose energy is no guide to how strongly the face binds it."]}, "run_times": ["a search for a fragment's poses with the learned potential PET-MAD (64 atoms): 382 s on 16 vCPUs (Intel Xeon).", "relaxations with a learned potential, and not DFT (64 atoms): 16 s on one shared H100.", "rev-vdW-DF2 relaxation of a slab, 6 runs (60 to 64 atoms): 35 to 110 s each on 16 vCPUs (AMD EPYC, Intel Xeon).", "rev-vdW-DF2 single point on a slab, with a search for lower electronic states, 4 runs (60 to 64 atoms): 17 to 213 s each on 16 vCPUs (AMD EPYC, Intel Xeon).", "r²SCAN+rVV10 single point on a slab, with a search for lower electronic states, 2 runs (60 to 64 atoms): 61 to 248 s each on 16 vCPUs (AMD EPYC, Intel Xeon).", "optB88-vdW single point on a slab, with a search for lower electronic states, 2 runs (60 to 64 atoms): 31 to 101 s each on 16 vCPUs (AMD EPYC, Intel Xeon).", "RPBE single point on a slab, with a search for lower electronic states, 2 runs (60 to 64 atoms): 18 to 34 s each on 16 vCPUs (AMD EPYC, Intel Xeon).", "rev-vdW-DF2 force constants of an adsorbate by finite differences in the DFT code (64 atoms): 265 s on 16 vCPUs (Intel Xeon)."]}